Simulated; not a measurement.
{"formula": "Fe4S5", "space_group": "P4/n", "property": "magnetic ground state among collinear orders", "method": {"name": "r²SCAN+rVV10", "program": "dft", "known_error": "On insulators without a U in our tests, it told rightly whether a magnet has a net moment or is an antiferromagnet in 124 of 135, missed measured ordered moments by 0.4 μB on average, and gave an order to 9 of 22 that really have none. Its competing phases and elements may have used one too. Put on one zero, their energies agreed within 0.13 meV per atom in nine of ten, but about one magnetic run in fifty ended in another state."}, "notes": ["The moments are spins alone, and a site's is that within a sphere whose radius is about 0.4 of its atom's shortest bond.", "A label such as S2 counts that element's sites, in the structure's order.", "r²SCAN's large moments can open a gap in a chalcogenide or pnictide of Fe, Co or Ni that is really a metal, as FeSe is, though a real gap may also be over twice as wide."], "caution": "Some of these results are doubtful; see the notes after them.", "structure": {"origin_choice": 2, "cell": {"a": 8.296, "c": 5.254}, "sites": [["Fe", "8g", 0.0406, 0.1562, 0.0148], ["S", "2c", 0.25, 0.25, 0.7689], ["S", "8g", 0.0449, 0.6356, 0.7435]], "relaxed_in": "r²SCAN+rVV10", "starting_structure": "a calculated one from the Alexandria database"}, "values": {"magnetic_order": "antiferromagnetic", "kind_of_order_is_decided_in_this_method": true, "net_moment_μB_per_formula_unit": 0.0, "site_moments_μB": {"Fe": [3.06, -3.06], "S2": [0.04, -0.04]}, "list_of_orders": [{"order": "the ground state's order (spins opposed in 2/3 of the Fe–Fe pairs at 2.69 Å, half at 3.59 Å, all at 5.07 Å and all at 5.25 Å)", "energy_meV_per_magnetic_atom": -529}, {"order": "spins opposed in 2/3 of the Fe–Fe pairs at 2.69 Å, half at 3.59 Å, all at 5.07 Å and none at 5.25 Å", "energy_meV_per_magnetic_atom": -529}, {"order": "spins opposed in 2/3 of the Fe–Fe pairs at 2.69 Å, half at 3.59 Å, none at 5.07 Å and all at 5.25 Å", "energy_meV_per_magnetic_atom": -520}, {"order": "spins opposed in 2/3 of the Fe–Fe pairs at 2.69 Å, all at 3.59 Å, none at 5.07 Å and none at 5.25 Å", "energy_meV_per_magnetic_atom": -473}, {"order": "spins opposed in all of the Fe–Fe pairs at 2.69 Å, none at 3.59 Å, none at 5.07 Å and none at 5.25 Å", "energy_meV_per_magnetic_atom": -372}, {"order": "parallel spins", "energy_meV_per_magnetic_atom": 0}]}, "ground_state": {"method": "r²SCAN+rVV10", "program": "dft", "energy_above_hull_meV_per_atom": 7}, "notes_on_the_results": {"notes": ["By their coarse meshes of k-points, the list's energies can be several meV off.", "Only estimates put some other structures of this formula higher, so one may still be lower. They rest on stored DFT results in the DFT code's r²SCAN, shifted by a fit to the scale of the DFT code's r²SCAN+rVV10. Only the shift depends on structures that a learned potential relaxed.", "Spins are opposed in 2/3 of the Fe–Fe pairs at 2.69 Å and in half at 3.59 Å.", "This is the lowest state found from 54 collinear starts. The list's distances and energies, per Fe, are from rougher runs with fewer k-points, on one structure close to the final one. With the two compared states relaxed and with the full k-points, this state lies 509 meV per Fe below parallel spins. The list leaves out further states, from −473 up. In the list, the state at 0 is a metal.", "Parallel spins gain 63 meV per Fe over the state without moments, to which they first led, when they are relaxed from the opposed order's symmetrised structure and larger moments. That shifts atoms by up to 0.10 Å, and the gain includes any tilts or other moves that come with it. The comparison of the orders is with that state.", "In its magnetic order, a distortion strains the crystal by up to 1.6% and shifts atoms by up to 0.05 Å, which is averaged out in the structure that is given. Before that averaging, half of Fe has 4 S at 2.21 to 2.29 Å and half has 4 S at 2.22 to 2.31 Å."]}}